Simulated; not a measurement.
{"formula": "Tl2InPuBr8", "space_group": "P2/m", "property": "magnetic ground state among collinear orders", "method": {"name": "r²SCAN+rVV10", "program": "dft", "known_error": "On compounds of Ce, Yb and the actinides in our tests, it told rightly whether a magnet has a net moment or is an antiferromagnet in 29 of 41, and gave moments to 30 of 43 that have no magnetic order."}, "notes": ["The moments are spins alone, and a site's is that within a sphere whose radius is about 0.4 of its atom's shortest bond.", "The values with spin–orbit coupling rest on a further run, with no atom moved and the spins started along c. All the others leave it out. A small change in an actinide's spin doesn't show that the coupling matters little.", "A partly filled 5f shell has several states in r²SCAN, and a calculation can end in one that is up to 0.1 eV per atom above the lowest, with another gap and another ranking of the magnetic orders.", "The moments on plutonium are the spins alone, without the orbital moment, which opposes the spin and is usually as large or larger. The real moments on plutonium, and their order, may be quite different, or they may vanish. With five 5f electrons plutonium's real moment is about 1 μB at most, and with six it is zero, so a larger spin here doesn't mean a larger real moment.", "r²SCAN puts the filled 5f levels of plutonium too high and the empty ones too low, so the real gap may be much wider than r²SCAN's, as it was by 1.5 to 2 eV in our tests of three dioxides.", "With spin–orbit coupling a gap in r²SCAN+rVV10 is usually too narrow, so it needn't be nearer the real one than the gap without."], "caution": "Some of these results are doubtful; see the notes after them.", "structure": {"cell": {"a": 6.692, "b": 8.453, "c": 7.525, "beta": 90.57}, "sites": [["Tl", "2i", 0, 0.2369, 0], ["In", "1g", 0.5, 0, 0.5], ["Pu", "1h", 0.5, 0.5, 0.5], ["Br", "2m", 0.3176, 0, 0.198], ["Br", "2n", 0.2793, 0.5, 0.1766], ["Br", "4o", 0.252, 0.2388, 0.6225]], "relaxed_in": "r²SCAN+rVV10", "starting_structure": "a calculated one from the Alexandria database"}, "values": {"magnetic_order": "ferromagnetic", "kind_of_order_is_decided_in_this_method": false, "net_moment_μB_per_formula_unit": 5.0, "magnetisation_T": 0.14, "site_moments_μB": {"Pu": 4.8}, "with_spin_orbit": {"sizes_of_spin_moments_μB": {"Pu": 4.63}, "net_spin_moment_μB_per_formula_unit": 4.85}, "without_it_on_the_same_k_points": {"sizes_of_spin_moments_μB": {"Pu": 4.8}, "net_spin_moment_μB_per_formula_unit": 5.0}, "list_of_orders": [{"order": "spins opposed in all of the Pu–Pu pairs at 6.69 Å, none at 7.53 Å and all at 8.45 Å", "energy_meV_per_magnetic_atom": -0.3}, {"order": "spins opposed in all of the Pu–Pu pairs at 6.69 Å, all at 7.53 Å and none at 8.45 Å", "energy_meV_per_magnetic_atom": -0.3}, {"order": "spins opposed in all of the Pu–Pu pairs at 6.69 Å, none at 7.53 Å and none at 8.45 Å", "energy_meV_per_magnetic_atom": -0.2}, {"order": "spins opposed in all of the Pu–Pu pairs at 6.69 Å, all at 7.53 Å and all at 8.45 Å", "energy_meV_per_magnetic_atom": -0.2}, {"order": "parallel spins", "energy_meV_per_magnetic_atom": 0}]}, "ground_state": {"method": "r²SCAN+rVV10", "program": "dft", "energy_above_hull_meV_per_atom": 94}, "notes_on_the_results": {"notes": ["By their coarse meshes of k-points, the list's energies can be several meV off.", "The lowest orders that were compared lie within 1 meV per magnetic atom of each other, so in this method the crystal would order only below about 10 K, if at all, unless other pairs of spins couple more strongly.", "The magnetic order is undecided, since the lowest states are too close to rank with confidence. One of them has opposed spins and no net moment, and the values are for another.", "No state is clearly lower than this one, of those found from eight collinear starts. The list's distances and energies, per Pu, are from rougher runs with fewer k-points, on the structure relaxed from parallel spins. With the full k-points, and relaxed only where that promised a gain, the best other state lies 0.2 meV per Pu lower. That is so slight that parallel spins are shown by convention. The list leaves out further states, from −0.1 up."]}}